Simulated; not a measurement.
{"formula": "NaCuPO4", "space_group": "P2_12_12_1", "property": "magnetic ground state among collinear orders", "method": {"name": "r²SCAN+U (U = 3 eV on Cu)", "program": "dft", "known_error": "It can choose the wrong order, or give one to a crystal that really has none, and on three antiferromagnets of divalent Cu in our tests, r²SCAN with a U made the strongest coupling 1.3 to 1.9 times the measured one. Its competing phases and elements may have used one too. Put on one zero, their energies agreed within 0.13 meV per atom in nine of ten, but about one magnetic run in fifty ended in another state."}, "notes": ["The moments are spins alone, and a site's is that within a sphere whose radius is about 0.4 of its atom's shortest bond.", "A label such as O1 counts that element's sites, in the structure's order.", "A real form can lie above another if it is made at high pressure or temperature. DFT can also misrank two forms, as r²SCAN puts rutile above anatase, and hcp Co above bcc.", "In our tests on ten oxides and oxychlorides of divalent Cu, the gap in r²SCAN with a U missed measured ones by 0.4 eV on average, and was from 1.0 too narrow to 0.4 too wide."], "caution": "Some of these results are doubtful; see the notes after them.", "values": {"magnetic_order": "antiferromagnetic", "kind_of_order_is_decided_in_this_method": true, "net_moment_μB_per_formula_unit": 0.0, "site_moments_μB": {"Cu": [0.73, -0.73], "O1": [0.05, -0.05], "O2": [0.04, -0.04], "O3": [0.06, -0.06], "O4": [0.04, -0.04]}, "list_of_orders": [{"order": "the ground state's order (spins opposed in all of the Cu–Cu pairs at 3.67 Å, none at 4.78 Å, all at 5.18 Å and all at 5.39 Å)", "energy_meV_per_magnetic_atom": -5.4}, {"order": "spins opposed in all of the Cu–Cu pairs at 3.67 Å, none at 4.78 Å, none at 5.18 Å and half at 5.39 Å", "energy_meV_per_magnetic_atom": -3.5}, {"order": "spins opposed in half of the Cu–Cu pairs at 3.67 Å, all at 4.78 Å, half at 5.18 Å and all at 5.39 Å", "energy_meV_per_magnetic_atom": -3.3}, {"order": "spins opposed in half of the Cu–Cu pairs at 3.67 Å, none at 4.78 Å, half at 5.18 Å and half at 5.39 Å", "energy_meV_per_magnetic_atom": -2.1}, {"order": "parallel spins", "energy_meV_per_magnetic_atom": 0}]}, "structure": {"cell": {"a": 4.784, "b": 7.165, "c": 9.72}, "sites": [["Na", "4a", 0.0184, 0.2308, 0.1875], ["Cu", "4a", -0.0016, 0.0649, 0.5432], ["P", "4a", 0.0679, 0.9763, 0.8666], ["O", "4a", 0.1676, 0.034, 0.7224], ["O", "4a", 0.2002, 0.7811, 0.8962], ["O", "4a", 0.2108, 0.1091, 0.971], ["O", "4a", 0.2485, 0.5216, 0.1227]], "relaxed_in": "r²SCAN+U (U = 3 eV on Cu)", "starting_structure": "a calculated one from the Materials Project"}, "ground_state": {"method": "r²SCAN+U", "program": "dft", "energy_above_hull_meV_per_atom": 7}, "notes_on_the_results": {"notes": ["By their coarse meshes of k-points, the list's energies can be several meV off.", "The crystal lies 7 meV per atom above another structure of this formula, a measured one (COD 2001497) in space group P2_1/c.", "Spins are opposed in all of the Cu–Cu pairs at 3.67 Å and in none at 4.78 Å. The spins form alternating (101) layers, 1.8 to 2.5 Å apart.", "This is the lowest state found from 13 collinear starts. The list's distances and energies, per Cu, are from rougher runs with fewer k-points, on the structure relaxed from parallel spins. With the full k-points, and relaxed only where that promised a gain, this state lies 5.4 meV per Cu below parallel spins. Relaxing this order promised next to no gain, so its structure is the one to which the parallel start relaxed. The list leaves out further states, from −1.9 up.", "The electrons with a U may settle in several states, and this is the lowest that a search found in this cell."]}}